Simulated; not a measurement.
{"formula": "LaMgCu17", "space_group": "R3m", "property": "orbital make-up of the electronic states", "method": {"name": "r²SCAN, with Löwdin's projections of the states", "program": "our DFT code", "known_error": "In our tests on 61 crystals, our DFT code and VASP agreed within 0.05 eV on a centre and 1 point on a share nine times in ten, but another choice of orbitals often changes a share by 10 to 60% of itself, and typically moves a centre by 0.1 eV, or by 0.3 for an early metal's d and 0.7 for a metal's p."}, "notes": ["Our DFT code projects the states on free atoms' orbitals, made orthogonal by Löwdin's method, and our own script averages over energy, so counts and shares are approximate.", "A shell's centre is the mean energy of the middle 80% of its filled states, over all its element's atoms, and its marks are the means around their 10% and 90% points. Its count includes its share of the bonds, so a formally empty shell has one too.", "Energies are from the Fermi level, and states are counted down to −12 eV, or −17 for La 5d. A shell may have gaps between its marks, so its centre is a mean and needn't be a level. Weight in a distant band can pull a mark far out, and the centre too.", "Densities of states are of both spins, and are converged to about 5%, except beside narrow peaks and in dips. Those at the Fermi level are averaged over about 0.1 eV, so beside a steep edge they take in its tail.", "The d shell of La is wide enough to take in part of the neighbours' states, so its weight in the filled states and at the Fermi level can be too high.", "The f shell of La is empty in the free atom, so its count is mixed in from other states, and its weight in the filled states and at the Fermi level depends much on the projection."], "caution": "Some of these results are doubtful; see the notes after them.", "structure": {"cell": {"a": 8.456, "c": 12.345}, "sites": [["La", "3a", 0, 0, 0.0014], ["Mg", "3a", 0, 0, 0.3188], ["Cu", "3a", 0, 0, 0.5557], ["Cu", "3a", 0, 0, 0.7504], ["Cu", "9b", 0.1674, 0.8326, 0.4921], ["Cu", "9b", 0.1687, 0.8313, 0.8372], ["Cu", "9b", 0.1715, 0.8285, 0.1451], ["Cu", "18c", 0.0397, 0.3688, 0.3244]], "relaxed_in": "r²SCAN", "starting_structure": "a calculated one from the Alexandria database"}, "values": {"filled_shells": {"La 5d": {"electrons_per_atom": 2.5, "centre_eV": -3.21, "lower_mark_eV": -5.9, "upper_mark_eV": -0.4}, "La 4f": {"electrons_per_atom": 0.2, "centre_eV": -2.45, "lower_mark_eV": -4.6, "upper_mark_eV": -0.3}, "Cu 3d": {"electrons_per_atom": 9.8, "centre_eV": -3.16, "lower_mark_eV": -4.6, "upper_mark_eV": -2.0}}, "states_at_the_fermi_level_per_eV_per_atom": 0.31, "mean_states_per_eV_per_atom_in_ranges_from_the_fermi_level": {"−1.5 to 0 eV": 0.33, "−0.3 to 0 eV": 0.28, "0 to 0.3 eV": 0.36, "0 to 1.5 eV": 0.4}, "shares_at_the_fermi_level_percent": {"Cu 3d": 25, "La 5d": 11, "La 4f": 1, "the rest": 63}, "states_at_the_fermi_level_per_eV_per_atom_of_its_element": {"La 5d": 0.65, "La 4f": 0.085, "Cu 3d": 0.086}}, "ground_state": {"method": "r²SCAN", "program": "our DFT code", "energy_above_hull_meV_per_atom": 50, "magnetic_order": "none"}, "notes_on_the_results": {"notes": ["Within 1.5 eV of the Fermi level the density of states, per eV and atom and averaged over about 0.1 eV, is highest (0.54) at +0.75 eV. It stays above half of that from −0.13 to +1.38 eV. Within 1.5 eV of the Fermi level it is lowest (0.26) at +1.45 eV.", "The rest of the states lies in shells that aren't named, such as most elements' outer s, or in no orbital, as between the atoms. At the Fermi level it is so large that the named shells are a poor description. Most metals' empty p shells aren't projected on, so their neighbours' counts and shares take in part of that weight."]}, "run_times": {"this_property": ["Our DFT code, r²SCAN single point with density of states (19 atoms, 6×6×6 k-mesh, 11×11×11 k-mesh for the density of states): 4.0 min on 16 vCPUs (Intel Xeon)."]}}